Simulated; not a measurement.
{"formula": "C18H24CdN10O6", "space_group": "P-1", "property": "Seebeck coefficient against doping and temperature", "of": {"carriers": "holes"}, "method": {"name": "Boltzmann equation at a constant relaxation time, on r²SCAN's bands with spin–orbit coupling and without rVV10", "program": "The DFT code and BoltzTraP2 26.3.1", "known_error": "In our only tests with gaps over 1 eV in r²SCAN, on three oxides and TiCoSb, whose gaps reach 2.2 eV, it fell short of all 14 measured coefficients, typically by a third. Our checks add no k-points between the lines that a note describes, so a value can occasionally be off by several times what they show, above all where many bands cross near an edge, as in a supercell."}, "notes": ["Each mass is that of one parabolic band with as many holes and the same conductivity or Seebeck coefficient.", "The values without an axis are for grains of all orientations side by side. In so low a symmetry the axes are the conductivity's principal ones, which are found anew at each doping and temperature.", "While one sign of carrier conducts, the coefficient depends on how the relaxation time changes with energy, and not on its length. The second set of values has scattering in proportion to the density of states, which in doped crystals missed measurements by more, nearly always falling short, and sometimes had the wrong sign.", "The highest power factor is sought among the dopings of 10¹⁷ to 10²¹ per cm³ that give the coefficient the carriers' own sign, and leave the Fermi level within 0.5 eV of the gap.", "Doping only moves the Fermi level in the static crystal's bands, which is crude at 10²¹ per cm³. Phonon drag and polarons are left out, and whether the crystal can be so doped or so heated isn't calculated.", "The remaining notes are on the crystal's structure and ground state.", "The gap in r²SCAN+rVV10 is typically 20 to 30% too narrow, by our tests."], "caution": "Some of these results are doubtful; see the notes after them.", "values": {"net_doping_per_cm3": [1e+18, 1e+19, 1e+20, 1e+21], "seebeck_coefficient_microvolt_per_K": {"300 K": [668, 470, 272, 79], "600 K": [728, 530, 331, 134], "900 K": [768, 569, 371, 174]}, "seebeck_coefficient_with_scattering_by_density_of_states_microvolt_per_K": {"300 K": [621, 422, 226, 44], "600 K": [696, 498, 299, 105], "900 K": [740, 541, 343, 146]}, "seebeck_coefficient_by_axis_microvolt_per_K": {"best conducting": {"300 K": [671, 473, 275, 80], "600 K": [727, 529, 330, 131], "900 K": [764, 566, 368, 170]}, "second": {"300 K": [661, 463, 266, 71], "600 K": [721, 523, 324, 126], "900 K": [761, 562, 364, 167]}, "third": {"300 K": [669, 471, 274, 85], "600 K": [739, 540, 342, 149], "900 K": [784, 586, 388, 194]}}, "conductivity_over_relaxation_time_1e18_per_ohm_m_s": {"300 K": [0.0043, 0.043, 0.42, 2.9], "600 K": [0.0023, 0.023, 0.23, 1.8], "900 K": [0.0015, 0.015, 0.15, 1.2]}, "conductivity_over_relaxation_time_by_axis_1e18_per_ohm_m_s": {"best conducting": {"300 K": [0.0069, 0.069, 0.67, 4.8], "600 K": [0.0037, 0.037, 0.36, 2.8], "900 K": [0.0024, 0.024, 0.23, 2.0]}, "second": {"300 K": [0.0037, 0.036, 0.35, 2.3], "600 K": [0.0019, 0.018, 0.18, 1.4], "900 K": [0.0012, 0.012, 0.11, 0.94]}, "third": {"300 K": [0.0025, 0.025, 0.24, 1.7], "600 K": [0.0014, 0.014, 0.14, 1.1], "900 K": [0.00096, 0.0095, 0.094, 0.82]}}, "fermi_level_below_the_valence_band_top_eV": {"300 K": [-0.15, -0.09, -0.03, 0.05], "600 K": [-0.36, -0.24, -0.12, 0.02], "900 K": [-0.58, -0.4, -0.22, -0.03]}, "conductivity_mass_in_electron_masses": {"300 K": [6.5, 6.5, 6.7, 9.7], "600 K": [12, 12, 12, 16], "900 K": [19, 19, 19, 23]}, "seebeck_mass_in_electron_masses": {"300 K": [3.9, 3.9, 3.8, 2.7], "600 K": [3.1, 3.1, 3.0, 2.6], "900 K": [2.8, 2.8, 2.8, 2.6]}, "highest_power_factor_over_relaxation_time_1e10_W_per_m_K2_s": {"300 K": 3.7, "600 K": 3.8, "900 K": 3.8}, "doping_at_that_power_factor_per_cm3": {"300 K": 3e+20, "600 K": 5e+20, "900 K": 8e+20}, "seebeck_coefficient_at_that_power_factor_microvolt_per_K": {"300 K": 188, "600 K": 196, "900 K": 197}, "gap_of_these_bands_eV": 3.71}, "structure": {"cell": {"a": 7.769, "b": 9.169, "c": 9.436, "alpha": 61.1, "beta": 74.18, "gamma": 67.22}, "sites": [["Cd", "1a", 0, 0, 0], ["C", "2i", 0.0084, 0.277, 0.2991], ["C", "2i", 0.0251, 0.197, 0.5917], ["C", "2i", 0.0446, 0.5806, 0.1422], ["C", "2i", 0.199, 0.2417, 0.5639], ["C", "2i", 0.2229, 0.8268, 0.46], ["C", "2i", 0.2296, 0.8789, 0.2975], ["C", "2i", 0.2374, 0.4418, 0.835], ["C", "2i", 0.2407, 0.2718, 0.9231], ["C", "2i", 0.2467, 0.5333, 0.1554], ["O", "2i", 0.3152, 0.7995, 0.7783], ["O", "2i", 0.3312, 0.9106, 0.931], ["O", "2i", 0.4539, 0.1004, 0.2687], ["N", "2i", 0.0563, 0.5347, 0.7938], ["N", "2i", 0.0607, 0.779, 0.5293], ["N", "2i", 0.0652, 0.2588, 0.9369], ["N", "2i", 0.0748, 0.8651, 0.2662], ["N", "2i", 0.3984, 0.8693, 0.8119], ["H", "2i", 0.0428, 0.7828, 0.7499], ["H", "2i", 0.1608, 0.2319, 0.2857], ["H", "2i", 0.1749, 0.3829, 0.495], ["H", "2i", 0.2661, 0.599, 0.2178], ["H", "2i", 0.2436, 0.2028, 0.68], ["H", "2i", 0.3128, 0.1776, 0.4956], ["H", "2i", 0.3201, 0.5793, 0.0333], ["H", "2i", 0.3102, 0.3932, 0.2194], ["H", "2i", 0.3119, 0.8228, 0.5326], ["H", "2i", 0.3339, 0.9271, 0.2022], ["H", "2i", 0.3424, 0.5065, 0.7988], ["H", "2i", 0.3574, 0.1597, 0.9762]], "relaxed_in": "r²SCAN+rVV10", "starting_structure": "a measured one from the Crystallography Open Database"}, "ground_state": {"method": "r²SCAN+rVV10", "program": "dft", "energy_above_hull_meV_per_atom": 298, "magnetic_order": "none"}, "notes_on_the_results": {"notes": ["The holes are so heavy that they may hop rather than move in bands, which the calculation assumes.", "The bands have a gap of 3.71 eV, against a gap of 3.71 eV without spin–orbit coupling.", "Within 0.3 eV of their top, the valence bands have maxima at Γ (one valley), at the zone-boundary point k = (0.5, 0, 0.5) (one valley, 0.14 eV lower), at the zone-boundary point k = (0, 0.5, 0.5) (one valley, 0.20 eV lower) and at the zone-boundary point k = (0, 0.5, 0.5) (one valley, 0.27 eV lower). Here k is in the reciprocal axes of the conventional cell. Valleys with a barrier of under 15 meV between them count as one. Where two bands cross, the interpolation can make the crossing look like a valley.", "The sums count the calculated bands' states within 1.2 eV of the band edges, with BoltzTraP2's limit on the Fermi function's argument (fd._FD_XMAX) set to 60. For the second set, our script finds the mean squared velocity at each energy in bins of 0.005 meV, on up to eight randomly shifted k-meshes.", "BoltzTraP2 interpolated the bands from 162 k-points that symmetry leaves distinct, and misses further points near the edges by about 1 meV. The crystal's lattice planes lie up to 8.2 Å apart, so each k-point near a band edge was put on a line of 16 across the zone, at right angles to those planes. As a check, the sums were repeated with lines of half as many, and with a Fourier series that is smoother from one line to the next, each time with other random shifts. That changes the given tables of Seebeck coefficients and conductivities by 3% or less, with a coefficient's size taken as at least 86 μV/K and at most 500.", "The remaining notes are on the crystal's structure and ground state.", "Its volume ends 5% smaller than in the measured structure from which it began. The calculation leaves out thermal and zero-point expansion."]}, "run_times": {"this_property": ["r²SCAN single point, 2 runs (59 atoms): 11 s (3×3×3 k-mesh) and 16 s (80 k-points) on 16 vCPUs (AMD EPYC).", "r²SCAN single point with band energies, 2 runs (59 atoms, 3×3×3 k-mesh): 17 s (bands at 38 k-points) and 27 s (bands at 93 k-points) on 16 vCPUs (AMD EPYC).", "r²SCAN+SOC single point with band energies, 2 runs (59 atoms, 3×3×3 k-mesh): 71 s (bands at 42 k-points) and 75 s (bands at 40 k-points) on 16 vCPUs (Intel Xeon).", "r²SCAN+SOC single point with band energies (59 atoms, 3×3×3 k-mesh, bands at 126 k-points): 3.6 min on 16 vCPUs (Intel Xeon).", "BoltzTraP2, band interpolation and Boltzmann transport, 3 runs (59 atoms, 11 bands): from 10 s to 10 s (both of those: 162 irreducible k-points) on 4 vCPUs (AMD EPYC), summing to 30 s.", "BoltzTraP2, band interpolation and search for valleys (59 atoms, 11 bands, 42 irreducible k-points): 3 s on 4 vCPUs (Intel Xeon).", "Together these used 2.0 vCPU-hours."]}}